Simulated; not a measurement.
{"fragment": "Ni(CO)4", "formula": "NiC4O4", "face": "Ni(111)", "about": "Part of a network of reactions for the thermal atomic layer deposition of Ni on itself. The slab was cut from the crystal at rev-vdW-DF2's lattice (a = 3.497 Å), and is 6.1 Å thick, with its lowest 50% of atoms held. It's a magnet in rev-vdW-DF2, with up to 0.7 μB on an atom, and the learned potentials that proposed its structures take no spin. In rev-vdW-DF2's tests of this slab with Cl, CO and an adatom, a finer k-mesh than the energies' moved an energy of adsorption by up to 0.01 eV (0.8%), a wider cell (where the site was the same) by 0.007 eV (0.4%), and more held layers by 0.01 eV (0.6%), where the percentages are of those energies' mean size. r²SCAN+rVV10 makes the clean slab a stronger magnet than rev-vdW-DF2 does (0.81 μB an atom against 0.65), and can stand apart on it: counted from CH₄ and H₂, it puts a C atom 0.48 eV higher, against at most 0.13 on the pure metals without spin.", "method": "Plane-wave PAW DFT. rev-vdW-DF2 made the structures and vibrations, from starts that learned potentials proposed, and r²SCAN+rVV10, optB88-vdW and RPBE are single points on those structures. optB88-vdW is close kin to rev-vdW-DF2, so their agreement shows little, and RPBE has no dispersion, so it binds large fragments too weakly. A star marks what is adsorbed. Each fragment is alone in its cell on a clean face, where a film that grows is crowded and rough. Energies are electronic, with no zero-point energy unless they say so. The slab is Ni64, with its lowest 32 atoms held, in a cell of 0.85 nm² by 25 Å, with a dipole correction. Its k-mesh is 2×2 shifted for structures and 3×3 shifted for energies, which are extrapolated from a Gaussian smearing of 0.2 eV. Each energy had a search for lower electronic states. rev-vdW-DF2's also tested for a magnet, and the other methods have spin only where it found one. Free molecules and solids were relaxed in rev-vdW-DF2 too, in cells and meshes of their own, and each method has one cutoff for them and the slab. Atoms count as bonded within 1.22 times the sum of their covalent radii plus 0.1 Å, and hollows of different stacking aren't told apart. Wavenumbers are with the slab held still, so by the reduced mass the stretch of a bond to one of its atoms is too low, by up to about half where that atom is much the lighter.", "search": "The learned potential PET-MAD relaxed 112 starts, which were made by bringing the free molecule down onto the face, and as that could put its centre on the slab, 72 more that were docked. It then tried 96 changes to the lowest. Another learned potential relaxed 144 more starts. DFT relaxed 3 of the proposed structures.", "known_errors": ["Against 9 binding energies of H, O and small molecules on Ru, Rh and Ir, derived from measurements, the mean absolute error was 0.33 eV (29% of the mean size) in rev-vdW-DF2, 0.49 (43%) in r²SCAN+rVV10, 0.33 (29%) in optB88-vdW and 0.29 (25%) in RPBE. In rev-vdW-DF2, all of them were too strong. RPBE's error is mostly that of NH₃ and two alkanes, which it binds too weakly or not at all. In rev-vdW-DF2, 7 differences between them of over 0.2 eV (0.61 on average) were 25% off, and 100% had the right sign. So rev-vdW-DF2 missed our pass mark (0.2 eV and 25%, with differences under 50% off and 85% right in sign). Trends between faces are barely tested. No measured case had a halogen, a precursor or a large ligand, or was on Mo or a compound.", "In all 26 whole reactions that were checked against tabulated enthalpies (of metal halides, carbonyls and RuO₄), all four methods put the way from the gaseous precursor to the film too far uphill, by a mean 1.6 to 1.9 eV a molecule (47% to 57% of the mean size). Their spread doesn't show this error, and how it's shared among the steps is unknown.", "A random 75 early fragments were searched again, about three times as hard and from another seed. In rev-vdW-DF2 that found a state over 0.1 eV lower (3% of a mean formation energy) in 6 of them, by at most 0.8 eV. The larger ones among them had had about 50 to 65 starts on PET-MAD, where later ones have 112."], "first_starts_that_became_something_else_on_PET-MAD": {"Ni(CO)3* + CO*": 78, "Ni(CO)2* + 2 CO*": 6}, "adsorption_energy_eV": {"reaction": "Ni(CO)4(g) → Ni(CO)4*", "rev-vdW-DF2": -2.75, "r²SCAN+rVV10": -3.07, "optB88-vdW": -2.69, "RPBE": -1.13, "range": "1.94 eV, 80% of their mean size (0.38 eV without RPBE)", "signs": "agree"}, "formation_energy_eV": {"reaction": "Ni(solid) + 4 CH4(g) + 4 H2O(g) → Ni(CO)4* + 12 H2(g)", "rev-vdW-DF2": 5.41, "r²SCAN+rVV10": 6.25, "optB88-vdW": 5.08, "RPBE": 7.09, "range": "2.01 eV, 34% of their mean size (1.17 eV without RPBE)", "signs": "agree"}, "desorption": {"about": "Whole, by detailed balance with an ideal gas, assuming that every collision sticks with no barrier, on 15 sites a nm². It may react sooner. The adsorbate's atoms vibrate harmonically on a rigid slab, with imaginary modes and those under 50 cm⁻¹ raised to that, which understates the entropy of what is loosely bound.", "°C": [200, 300, 400], "rev-vdW-DF2_zero_point_change_on_adsorbing_eV": -0.02, "free_energy_of_adsorption_at_10_Pa_eV": {"rev-vdW-DF2": [-1.46, -1.19, -0.93], "r²SCAN+rVV10": [-1.78, -1.51, -1.25], "optB88-vdW": [-1.4, -1.14, -0.88], "RPBE": [0.16, 0.43, 0.69]}, "log10_rate_constant_per_s": {"rev-vdW-DF2": [-11.7, -6.8, -3.3], "r²SCAN+rVV10": [-15.1, -9.6, -5.7], "optB88-vdW": [-11.1, -6.2, -2.8], "RPBE": [5.5, 7.5, 8.9], "range": [20.6, 17.1, 14.6], "range_without_RPBE": [4.0, 3.4, 2.9]}}, "in_rev-vdW-DF2": {"bonded": "Ni to 3 Ni; C to 1 Ni (×3)", "bonds_to_the_slab_Å": {"Ni1–Ni(s)": [2.46, 2.46, 2.47], "C4–Ni(s)": [1.81], "C6–Ni(s)": [1.82], "C8–Ni(s)": [1.81]}, "own_bonds_Å": {"Ni1–C2": 1.78, "C2–O3": 1.14, "Ni1–C4": 2.02, "C4–O5": 1.18, "Ni1–C6": 2.02, "C6–O7": 1.18, "Ni1–C8": 2.03, "C8–O9": 1.17}, "bader_charge_e": -0.58, "bader_charges_e": {"Ni1": 0.45, "C2": 1.01, "O3": -1.08, "C4": 0.76, "O5": -1.08, "C6": 0.77, "O7": -1.08, "C8": 0.77, "O9": -1.08}, "work_function_eV": {"clean": 5.33, "with_it": 5.65}, "d_band_centre_of_the_bonded_atoms_when_clean_eV": -1.46, "moment_of_the_cell_μB": {"clean": 41.45, "with_it": 39.77}, "largest_move_of_a_slab_atom_Å": 0.15, "wavenumbers_cm-1": "28 32 33 50 52 89 91 168 189 200 204 251 254 319 344 345 347 379 380 395 467 468 484 1823 1824 1841 2072", "poses_and_their_eV_above_it_on_the_structures_mesh": [["Ni to 3 Ni; C to 1 Ni (×3)", 0.0], ["no bond to the slab", 2.41]], "structure_Å": "Ni1 0.00 0.00 2.08; C2 0.00 0.00 3.86; O3 0.01 0.00 5.01; C4 1.75 0.98 1.87; O5 2.48 1.37 2.71; C6 -0.03 -2.01 1.87; O7 -0.05 -2.83 2.71; C8 -1.73 1.04 1.87; O9 -2.42 1.46 2.71; Ni(s) -0.01 -1.49 0.13; Ni(s) -1.30 0.75 0.13; Ni(s) 1.29 0.75 0.13"}, "doubts": ["Some of these results are doubtful; see the notes after them."], "notes_on_the_results": {"doubts": ["In DFT 1 of its 3 starts didn't stay whole, and the lowest of those became Ni(CO)3* + CO*, so this minimum may be a high and short-lived one, whose energy is no guide to how strongly the face binds it."]}, "run_times": ["a search for a fragment's poses with the learned potential PET-MAD (73 atoms): 2,036 s on 16 vCPUs (AMD EPYC).", "relaxations with a learned potential, and not DFT (73 atoms): 22 s on one shared H100.", "rev-vdW-DF2 relaxation of a slab, 4 runs (64 to 73 atoms): 78 to 1,068 s each on 16 vCPUs (AMD EPYC, Intel Xeon).", "rev-vdW-DF2 single point on a slab, with a search for lower electronic states, 3 runs (64 to 73 atoms): 123 to 237 s each on 16 vCPUs (AMD EPYC).", "r²SCAN+rVV10 single point on a slab, with a search for lower electronic states, 2 runs (64 to 73 atoms): 859 to 1,045 s each on 16 vCPUs (AMD EPYC, Intel Xeon).", "optB88-vdW single point on a slab, with a search for lower electronic states, 2 runs (64 to 73 atoms): 272 to 463 s each on 16 vCPUs (Intel Xeon).", "RPBE single point on a slab, with a search for lower electronic states, 2 runs (64 to 73 atoms): 148 to 187 s each on 16 vCPUs (AMD EPYC, Intel Xeon).", "rev-vdW-DF2 force constants of an adsorbate by finite differences in the DFT code, 2 runs (73 atoms): 1,517 to 1,865 s each on 16 vCPUs (Intel Xeon)."]}